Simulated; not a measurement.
{"formula": "AgPdSbO4", "space_group": "Imma", "property": "Bader charges", "method": {"name": "r²SCAN, with Bader's analysis of the density", "program": "our DFT code", "known_error": "In our tests on over 100 crystals, our DFT code's and VASP's mean charges of an element differed by 0.01 e in the median, and by about 0.3 e at most, in perchlorates, where our DFT code's match a calculation with all the electrons."}, "notes": ["Sites are numbered by element in the order of the structure's list, and are given only where an element's atoms differ by 0.05 e or more.", "A Bader charge is not an oxidation state: in a salt it's usually smaller, and in an alloy it also counts how the atoms share the space.", "Our own script averages the atoms' charges, and gives any maximum of the density on a bond between two like atoms of a non-metal or metalloid to those atoms.", "The values leave out spin–orbit coupling.", "The remaining notes are on the crystal's structure and ground state.", "r²SCAN puts Cu's and Ag's filled d levels too high, so such a compound's gap is typically 0.8 to 1.5 eV too narrow, and can close."], "values": {"mean_charges_e": {"Ag": 0.7, "Pd": 0.91, "Sb": 2.97, "O": -1.14}, "charges_of_unlike_sites_e": {"O1": -1.07, "O2": -1.22}, "mean_basin_volumes_Å3": {"Ag": 19.5, "Pd": 16.6, "Sb": 9.4, "O": 12.3}}, "structure": {"cell": {"a": 5.742, "b": 6.08, "c": 10.88}, "sites": [["Ag", "4e", 0, 0.25, 0.6733], ["Pd", "4c", 0.25, 0.25, 0.25], ["Sb", "4a", 0, 0, 0], ["O", "8h", 0, 0.037, 0.1857], ["O", "8i", 0.2264, 0.25, 0.9849]], "relaxed_in": "r²SCAN", "starting_structure": "a calculated one from the Alexandria database"}, "ground_state": {"method": "r²SCAN", "program": "our DFT code", "energy_above_hull_meV_per_atom": 100, "magnetic_order": "none"}, "run_times": {"this_property": ["Our DFT code, r²SCAN single point with Bader charges (14 atoms, 200 k-points): 27 s on 4 vCPUs (AMD EPYC)."]}}